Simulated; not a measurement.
{"formula": "Ta3AlC2", "space_group": "P6_3/mmc", "property": "lattice thermal conductivity", "of": {"temperature_K": 600}, "method": {"name": "the phonons' Boltzmann equation with three-phonon, four-phonon and isotope scattering but none by electrons, and wave-like tunnelling between branches, on forces from r²SCAN", "program": "The DFT code, phono3py 4.13 and FourPhonon 1.3, with our own scripts for the force constants", "known_error": "In our test of r²SCAN near 300 K on 44 crystals that are bonded in three dimensions, it lay typically 13% above single crystals' measured values and 50% above polycrystals', and one in ten was off by a factor of 2. None of those was a metal or a magnet, or held hydrogen."}, "notes": ["The crystal is taken as perfectly ordered, and any mixing of its elements on one kind of site, as in a solid solution, would usually lower the conductivity, and greatly if their masses differ widely.", "The conductivity is a mean over directions, for the perfect lattice as it is at 0 K, whether or not that survives to this temperature.", "The force constants were fitted to the forces in 62 randomly displaced supercells, without the long-range forces of Born charges, which need a gap.", "In r²SCAN the crystal has no gap, or one of under 0.1 eV. Heat that electrons carry, which is most of a good metal's, is left out, and so is their scattering of phonons. In our test, InAs, InSb and black phosphorus, whose calculated gaps are under 0.1 eV, came within 13% of their measured conductivities. Cu, TiC and θ-TaN came within 15% of the lattice's part in published calculations that have that scattering, but W was 4 times as high. Al was about 2 to 3.5 times as high as published even without it.", "The strongest bonds set the cubic forces' share, which says little of a loosely held atom.", "The carriers' medians are weighted by the heat that each mode carries, and that of the free path needn't be the product of the other two. These medians follow whichever modes still carry the heat, so more scattering can raise them.", "The carriers' speed along a direction is only its part that way, and the figures that name no direction are of the mean.", "Branches are counted from the lowest at each wavevector.", "The phonons' mesh has 675 wavevectors, and a listed mode's share of the heat is that of all its equivalent wavevectors together. The modes nearest Γ also stand for the longer waves that the mesh misses, so their shares, and those of the lowest frequencies, depend on the mesh. The four-phonon rates are sampled at random, so the lifetime and share of a mode that is scattered mostly that way can be far off.", "Tunnelling between branches is in the conductivity, and is left out of the shares of the heat and of the medians. Tunnelling isn't calculated again for any figure in grains, with one isotope or without four-phonon scattering.", "The grains' walls are taken to scatter every phonon.", "The heat capacity and the diffusivity too are the vibrations' alone.", "The supercells' electrons are smeared by 0.2 eV, which weakens any anomaly that comes from the Fermi surface.", "Wavevectors q are in the reciprocal axes of the conventional cell.", "The values leave out spin–orbit coupling."], "structure": {"cell": {"a": 3.087, "c": 19.203}, "sites": [["Ta", "2a", 0, 0, 0], ["Ta", "4f", "1/3", "2/3", 0.1342], ["Al", "2b", 0, 0, 0.25], ["C", "4f", "1/3", "2/3", 0.5682]], "relaxed_in": "r²SCAN", "starting_structure": "a measured one from the Crystallography Open Database"}, "values": {"conductivity_W_per_m_K": 18, "conductivity_by_axis_W_per_m_K": {"a": 23, "b": 23, "c": 7.0}, "isotopically_pure_conductivity_W_per_m_K": 18, "conductivity_in_100_nm_grains_W_per_m_K": 11, "lattice_thermal_diffusivity_mm2_per_s": 6.0, "isochoric_heat_capacity_MJ_per_m3_K": 2.91, "heat_carriers": {"median_free_path_nm": 43, "median_speed_km_per_s": 2.3, "median_lifetime_ps": 20, "percent_of_heat_capacity_that_carries_half_the_heat": 3.8}, "heat_carriers_along_the_best_direction": {"median_speed_km_per_s": 1.7, "median_lifetime_ps": 19, "percent_of_heat_capacity_that_carries_half_the_heat": 2.7}, "heat_carriers_along_the_worst_direction": {"median_speed_km_per_s": 2.1, "median_lifetime_ps": 28, "percent_of_heat_capacity_that_carries_half_the_heat": 0.27}, "frequency_below_which_heat_is_carried_cm-1": {"50%": 119, "90%": 178}, "percent_of_heat_by_frequency_cm-1": {"0 to 40": 10, "40 to 60": 12, "60 to 80": 6, "80 to 100": 11, "100 to 120": 12, "120 to 140": 14, "140 to 160": 13, "160 to 180": 14, "180 to 200": 4, "over 200": 5}, "percent_of_heat_by_branch": {"1": 8, "2": 7, "3": 14, "4": 6, "5": 12, "6": 8, "7 to 36": 45}, "modes_that_carry_the_most_heat": [{"branch": 3, "at": "q = (1/15, 0, 0)", "equivalent_wavevectors": 6, "frequency_cm-1": 49, "speed_km_per_s": 5.7, "lifetime_ps": 41, "percent_of_heat": 3.6}, {"branch": 5, "at": "q = (1/15, 0, 1/3)", "equivalent_wavevectors": 12, "frequency_cm-1": 59, "speed_km_per_s": 5.3, "lifetime_ps": 28, "percent_of_heat": 3.5}, {"branch": 1, "at": "q = (1/15, 0, 1/3)", "equivalent_wavevectors": 12, "frequency_cm-1": 35, "speed_km_per_s": 3.3, "lifetime_ps": 55, "percent_of_heat": 2.6}, {"branch": 3, "at": "q = (0, 0, 1/3)", "equivalent_wavevectors": 2, "frequency_cm-1": 33, "speed_km_per_s": 5.5, "lifetime_ps": 110, "percent_of_heat": 2.1}, {"branch": 5, "at": "q = (1/15, 1/15, 0)", "equivalent_wavevectors": 6, "frequency_cm-1": 82, "speed_km_per_s": 5.0, "lifetime_ps": 40, "percent_of_heat": 1.9}, {"branch": 2, "at": "q = (1/15, 0, 1/3)", "equivalent_wavevectors": 12, "frequency_cm-1": 37, "speed_km_per_s": 3.6, "lifetime_ps": 29, "percent_of_heat": 1.6}, {"branch": 1, "at": "q = (1/15, 0, 0)", "equivalent_wavevectors": 6, "frequency_cm-1": 31, "speed_km_per_s": 3.6, "lifetime_ps": 41, "percent_of_heat": 1.5}, {"branch": 5, "at": "q = (1/15, 1/15, 1/3)", "equivalent_wavevectors": 12, "frequency_cm-1": 87, "speed_km_per_s": 4.7, "lifetime_ps": 16, "percent_of_heat": 1.2}], "heat_capacity_weighted_anharmonic_linewidth_percent_of_frequency": 0.67, "cubic_forces_at_classical_thermal_displacements_percent_of_harmonic": 17, "four_phonon_percent_of_heat_carrying_phonons_scattering": 15, "tunnelling_percent_of_conductivity": 1}, "ground_state": {"method": "r²SCAN", "program": "dft", "energy_above_hull_meV_per_atom": 0, "magnetic_order": "none"}, "notes_on_the_results": {"notes": ["The conductivity would be 26% higher without four-phonon scattering, and 3% lower in the relaxation-time approximation.", "Our own correction for the longest sound waves, which phono3py's mesh samples poorly, gives 7% of the conductivity.", "A separate calculation of its harmonic spectrum, by frozen waves, found no imaginary mode at its own wavevectors."]}, "run_times": {"this_property": ["Drawing of randomly displaced supercells: 1 s on 4 vCPUs (Intel Xeon).", "r²SCAN single point, 66 runs: from 13 s (36 atoms, 48 k-points) to 2.1 min (60 atoms, 70 k-points) on 16 vCPUs, summing to 38 min.", "phono3py and FourPhonon, phonon Boltzmann transport with three-phonon scattering and randomly sampled four-phonon processes, after a fit of force constants to given forces (12 atoms, 675 three-phonon q-points): 2.5 min on 16 vCPUs (AMD EPYC).", "Together these used 11 vCPU-hours."]}}